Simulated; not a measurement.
{"formula": "CuZn2AlTe4", "space_group": "I-42m", "property": "point defect", "of": {"defect": "N on Te's site"}, "method": {"name": "DD-RSH-CAM supercell at one k-point, with the atoms held where r²SCAN+rVV10 left them after a search in PBEsol, and corrected for its size", "program": "VASP 6.6.1, with our DFT code for the band gap and the permittivities, and pydefect 0.10.1 for the correction", "known_error": "Four deep acceptors' levels were 0.4 to 1.2 eV deeper than measured."}, "notes": ["Charges from +1 to −1 were calculated, in a supercell of 48 atoms whose images lie 11.3 Å apart. There, at one mean-value k-point, away from Γ, VASP relaxed seven defect structures with PBEsol, and then, with r²SCAN+rVV10, the best at each charge that the defect held. A relaxation stops, often at its first step in the second functional, once it is predicted to gain under 4 meV more in the first or 8 meV in the second, and that gain is counted. One that runs out of steps may have up to 50 meV left. The size correction (after Kumagai and Oba) uses a static permittivity of 10.2 to 10.3 by axis.", "Only the nearest neighbours are listed, so longer bonds may be left out.", "A shallow level's depth isn't the hybrid's own, since the model takes its mass and permittivity from the study in r²SCAN.", "The remaining notes are on the crystal's structure and ground state.", "r²SCAN+rVV10 puts Cu's and Ag's filled d levels too high, so such a compound's gap is typically 0.6 to 1.1 eV too narrow, and can close.", "With spin–orbit coupling a gap in r²SCAN+rVV10 is usually too narrow, so it needn't be nearer the real one than the gap without."], "caution": "Some of these results are doubtful; see the notes after them.", "structure": {"cell": {"a": 6.049, "c": 12.053}, "sites": [["Cu", "2a", 0, 0, 0], ["Zn", "4d", 0, 0.5, 0.25], ["Al", "2b", 0, 0, 0.5], ["Te", "8i", 0.2457, 0.2457, 0.1226]], "relaxed_in": "r²SCAN+rVV10", "starting_structure": "a calculated one from the Alexandria database"}, "values": {"host_band_gap_eV": 2.74, "stable_charges": [0, -1], "transition_levels": [{"charges": "0/-1", "above_valence_band_eV": 0.05, "below_conduction_band_eV": 2.68, "kind": "shallow acceptor"}]}, "ground_state": {"method": "r²SCAN+rVV10", "program": "our DFT code", "energy_above_hull_meV_per_atom": 0, "magnetic_order": "none"}, "notes_on_the_results": {"notes": ["VASP then ran DD-RSH-CAM on two of the defect's structures and on the perfect cell, with the atoms held. Those are the states that were stable in r²SCAN or might become so, and the hybrid hasn't tested any other charge. The valence-band top is the perfect cell's highest level, moved by r²SCAN's step from its k-point to the true top, and the gap of 2.7 eV is DD-RSH-CAM's by our DFT code. These values leave out spin–orbit coupling, which narrows the ground state's gap by 0.18 eV. DD-RSH-CAM's share of exact exchange falls from 100% at short range to 12% at long range, which is the inverse of the crystal's electronic permittivity, and is half way between at 0.4 Å. In our tests DD-RSH-CAM gives Cu₂O its measured gap, but makes those of CuCl, CuBr and CuI 0.5 to 0.8 eV too wide.", "As the Fermi level rises through the gap, the defect's charge goes from 0 to −1. (0/−1) is shallow: no deeper state of its hole was found, and a hydrogen-like model with a calculated band mass of 0.42 free-electron masses binds it by roughly 0.054 eV. No positive state was found to be stable in the gap.", "Counting from the valence-band top, the study from r²SCAN+rVV10's energies, in HSE06's gap of 2.3 eV, has (0/−1) shallow, about 0.054 eV from the valence-band top by a hydrogen-like model.", "At a charge of −1, it has 1 Al at 1.85 Å, 1 Cu at 1.99 Å and 2 Zn at 1.99 Å, where Te had 1 Cu at 2.57 Å, 2 Zn at 2.63 Å and 1 Al at 2.63 Å, and one Cu atom has moved 0.8 Å towards the defect's site.", "In DD-RSH-CAM some of the charge is in a band at a charge of 0, so that state is left out.", "At a charge of −1, DD-RSH-CAM leaves a force of 0.7 eV/Å, net of any in the perfect cell, on an atom, so that state might gain up to some tenths of an eV by relaxing.", "These further numbers aren't settled. A state at a charge of 0 isn't counted, since some of the charge is in a band. If it is counted, then by DD-RSH-CAM's own states, at 0 and −1, (0/−1) lies 0.17 eV above the valence-band top. The energy of so spread a hole depends on the cell. At its one k-point, the perfect crystal's highest filled level lies 0.16 eV below the valence-band top, and the hole gains up to 0.20 eV by exchange with itself."]}, "run_times": {"this_property": ["Our DFT code, r²SCAN DFPT permittivity and Born charges with their ground state (8 atoms, 75 k-points, 7×7×7 k-mesh for the density and further k-points of its own for the field's response): 41 s on 16 vCPUs (AMD EPYC).", "Our DFT code, RPA@r²SCAN dielectric matrix at one q-point with its ground state (8 atoms, 4 k-points, 920 empty bands, 150 eV screening cutoff): 17 s on 16 vCPUs (AMD EPYC).", "Our DFT code, DD-RSH-CAM single point (8 atoms, 75 k-points): 47 s on 16 vCPUs (AMD EPYC).", "Our DFT code, DD-RSH-CAM's screened stand-in single point with band energies (8 atoms, 75 k-points, bands at 4 k-points): 98 s on 16 vCPUs (AMD EPYC).", "Our DFT code, r²SCAN single point, 2 runs (8 atoms): 7 s (75 k-points) and 10 s (200 k-points) on 4 vCPUs (AMD EPYC).", "Our DFT code, r²SCAN single point with band energies, 3 runs (8 atoms, 75 k-points): from 7 s (bands at 13 k-points) to 11 s (bands at 49 k-points) on 4 vCPUs (AMD EPYC), summing to 27 s.", "Our DFT code, HSE06 single point with band energies (8 atoms, 75 k-points, bands at 4 k-points): 73 s on 16 vCPUs (AMD EPYC).", "Our DFT code, r²SCAN DFPT Γ-point phonons, permittivity and Born charges with their ground state (8 atoms, 75 k-points, 7×7×7 k-mesh for the density and further k-points of its own for the field's response): 34 s on 16 vCPUs (AMD EPYC).", "pydefect, finite-size charge corrections, 7 runs: 2 to 3 s each on 4 vCPUs (AMD EPYC), summing to 20 s.", "Its runs, timed or not, include those on the perfect crystal, and the semilocal search for the defect's structures."]}}